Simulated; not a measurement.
{"defect": "a vacancy of Ge", "place": "6.4 Å into the Si₀.₅Ge₀.₅ from interface 1, strained Si₀.₅Ge₀.₅(001) under SiO₂", "stack": "SiO₂ on strained Si₀.₅Ge₀.₅(001)", "series": ["the Ge vacancy in a stack of SiO₂ on strained Si₀.₅Ge₀.₅(001), by its depth at interface 1, strained Si₀.₅Ge₀.₅(001) under SiO₂"], "model": "The clean cell has 208 atoms and is 10.9 × 10.9 Å in the plane. It repeats 18 Å of Si₀.₅Ge₀.₅ and 12 Å of amorphous SiO₂, with no vacuum. In the plane the Si₀.₅Ge₀.₅ has r²SCAN's lattice constant of Si (a = 5.444 Å). The alloy is ordered, but its atoms that bond to the film's anions are all Si, and so are those that bear H. Its band edges are those of a 16-atom cell, which in r²SCAN lay within 0.06 eV (about 10% of the gap) of the mean of six random 64-atom ones. The film is one small, fully bonded network of about 2.2 g/cm³, which stands in for the glass. The channel's atoms with one, two and three bonds to O number 2, 5 and 2 at interface 1, and 2, 5 and 0 at interface 2. The cell has the bonds of a model of SiO₂ on Si(001). That is one of 48 networks that were annealed by switching bonds under a model of springs, with six H atoms on chosen sorts of site. The learned potential PET-MAD relaxed the lowest, and r²SCAN chose among eight for a low energy, a clean gap, a small field in the channel and a usual density. The cell was aged until 47 anneals and pushes with PET-MAD proposed nothing that r²SCAN put 0.01 eV lower. r²SCAN then relaxed its atoms and its period. A real interface has many local structures, and this is only one. The disorder of so small a cell leaves a built-in field of about 0.5 V/nm in the film, in HSE06, which shifts its levels with depth.", "method": "Plane-wave PAW DFT in our DFT code, with waves that fade out about a cutoff of 510 eV and end at 561, the one k-point (¼, ¼, ¼) and 0.01 eV of Gaussian smearing. The meta-GGA r²SCAN and the screened hybrid HSE06 each relaxed all the atoms, at a fixed lattice. The learned potential PET-MAD, which knows no charge, relaxed 66 starts near this site and proposed 21 forms. Rough neutral single points, and then the relaxed states' orbitals, suggested which charges could be stable with the Fermi level between about -0.2 and 1.1 eV on HSE06's scale below. No charge past ±4 was tried, nor past ±2 in a cell that differs from the clean one only by an O atom or an added H. r²SCAN relaxed the likeliest forms, and some that were built by rule, with the charge +2, +1, 0, −1, −2, −3 or −4. In each charge that it held, it also relaxed any new form among the lowest two that another learned potential found from those forms and 32 or more distortions. That search had two rounds, whose starts and forms are counted together, repeats included. The second had more and other distortions, and handed up to twice as many forms to r²SCAN. HSE06 relaxed the lowest of them and further starts, with the charge +2, +1, 0, −1, −2, −3 or −4. Each charge's lowest state was then solved again, in every functional, with a free spin and a search for lower electronic states. A charge counts only if it stays at the defect. Its periodic images are removed by this study's own solution of Komsa and Pasquarello's model, with a Gaussian charge and a fitted dipole between layers of calculated permittivity, lined up at the far atoms. As a check, HSE06 relaxed each state again in a cell of twice the area, without that search. A layer's band edges are calculated apart, in the same functional on a k-mesh, and lined up by the potential at its inner atoms. They are the bulk material's, and lack a thin layer's confinement, though a monolayer's are those of the lone sheet. A crystal's have r²SCAN's shift from spin–orbit coupling, which nothing else has, and a glass's lie in the tails of its bands. No energy has vibrations or temperature.", "known_errors": "Against 10 measured levels of dangling bonds at Si and SiC under SiO₂, HSE06 was 0.58 eV off on average (28% of the gap). That failed our check, as it did no better between like cases than predicting no change. On Si its +1/0 levels were on average 0.31 eV too low (28%), and its 0/−1 levels 0.13 eV too high (12%). On SiC those of a C adatom over a second-layer C, which may not be the measured centre, were 2.01 eV too high (62%). Against 46 measured levels of main-group defects in bulk crystals, placed in the middle of such stacks' channels, HSE06 gave a value for 43, and was 0.13 eV off on average (7% of the gap). That missed our marks, but beat predicting no change between like cases. Against 24 measured levels of transition metals placed likewise, HSE06 was 0.18 eV off on average (13% of the gap). That passed our check. Against 9 measured levels in insulators, which are less surely assigned, HSE06 gave a value for 7, and was 0.54 eV off on average (8% of the insulator's calculated gap), mostly too low. That missed our marks, but beat predicting no change between like cases. Against 36 measured valence offsets at insulators, HSE06 was 0.73 eV off on average (36% of their size), mostly too low. That missed our marks, but beat predicting no change between like cases. HSE06's isotropic hyperfine couplings were a median of 22% from 9 measured ones. That missed our marks, but beat predicting no change between like cases. This stack's HSE06 barrier for electrons from Si₀.₅Ge₀.₅ into amorphous SiO₂, as a mean over its interfaces, is 0.70 eV (23%) under one laboratory's measurement. A 4×4 k-mesh moved r²SCAN's formation energies of seven defects by up to 0.03 eV (about 1%) in a stack on Si that is 12 Å wide, and a Si vacancy's by 0.18 eV (about 5%) in one of 11 Å. The search for forms had one round unless the method says two, and it can miss a lower one, above all in a glass. After one round, a harder search put some charge over 0.1 eV lower in r²SCAN in 18 of 70 random defects, by 0.55 eV on average (19% of those formation energies) and up to 1.3. After two, a third round did so in 8 of 50 others, by 0.47 eV on average (23% of those formation energies) and up to 1.0. A state with fewer than two unpaired electrons had our DFT code's light search for lower electronic states, and its standard one lowered none of 180 such states. In 139 defects, VASP's r²SCAN levels on the same structures differed by 0.02 eV on average (0.8% of the first layer's HSE06 gap).", "notes": ["In r²SCAN charge +1 lies 0.48 eV lower, by its relaxation alone, once the defect has moved to a site nearby, which isn't counted here.", "In r²SCAN charge 0 lies 0.35 eV lower, by its relaxation alone, once the defect has moved to a site nearby, which isn't counted here.", "In r²SCAN charge −1 lies 0.30 eV lower, by its relaxation alone, once the defect has moved to a site nearby, which isn't counted here.", "In r²SCAN charge −2 lies 0.37 eV lower, by its relaxation alone, once the defect has moved to a site nearby, which isn't counted here.", "In HSE06's charge −4 a neighbouring Ge has moved into the vacant site and left its own, which makes another defect. So a level between such a charge and another joins two different defects.", "In charge −4 the atoms ended in different forms in HSE06 and r²SCAN, so part of their difference is one of structure.", "At a level outside the gap of Si₀.₅Ge₀.₅, one of the two charges would in time give its carrier to those bands. It stays at the defect here, since this thin cell's gap is wider or its own atoms hold it."], "conventions": "Edges, levels and orbitals count from each functional's own valence edge of Si₀.₅Ge₀.₅, where that layer comes nearest to the defect. A formation energy has the Fermi level there, and exchanges atoms with Ge. A solid element has its r²SCAN structure, a dense k-mesh, and no spin unless it's Cr, Mn, Fe, Co or Ni. Atoms keep their numbers in the clean stack. The near atoms' places count from the defect's centre, with z across the layers. Each is at its periodic image nearest that, so a bond may cross the cell's edge. An IAO charge is an atom's charge in our DFT code's intrinsic atomic orbitals. A distortion includes any shift of whole layers against each other, which so small a cell can exaggerate.", "the_site_in_the_clean_stack_in_HSE06": {"atoms": [{"atom": "Ge71", "bonds_angstrom": ["Si 2.382", "Si 2.396", "Ge 2.416", "Ge 2.423"], "bond_angles_degrees": [106.6, 108.5, 108.9, 108.9, 110.5, 113.3], "iao_charge": -0.04}], "distances_between_its_neighbours_angstrom": [3.85, 3.9, 3.92, 3.93, 3.95, 3.99]}, "band_edges_eV": {"HSE06": {"Si₀.₅Ge₀.₅": {"valence": 0.0, "conduction": 0.74}, "amorphous SiO₂": {"valence": -3.97, "conduction": 3.5}}, "HISS": {"Si₀.₅Ge₀.₅": {"valence": 0.0, "conduction": 0.98}, "amorphous SiO₂": {"valence": -4.51, "conduction": 4.03}}, "TASK": {"Si₀.₅Ge₀.₅": {"valence": 0.0, "conduction": 0.72}, "amorphous SiO₂": {"valence": -3.78, "conduction": 4.72}}, "r²SCAN": {"Si₀.₅Ge₀.₅": {"valence": 0.0, "conduction": 0.42}, "amorphous SiO₂": {"valence": -3.36, "conduction": 3.01}}, "G₀W₀ from HSE06, in the bulk crystal, on HSE06's scale, with no like correction to the defect's levels": {"known_error": "G₀W₀'s edges aren't shown to be better than the hybrids'. It has no vertex terms or vibrations, its gap of Si is 1.41 eV, or 26% over the 1.12 measured at room temperature, and a start from r²SCAN made seven crystals' gaps 6 to 15% narrower.", "Si₀.₅Ge₀.₅": {"valence": -0.55, "conduction": 0.43}}}, "lowest held charges as the Fermi level rises through the gap of Si₀.₅Ge₀.₅": {"HSE06": ["0", "−1", "−2"], "HISS": ["0", "−1", "−2"], "TASK": ["0", "−1", "−2"], "r²SCAN": ["−1", "−2"]}, "charge_transition_levels": [{"charges": "+1/0", "eV": {"HSE06": -0.37, "HISS": -0.14, "TASK": -0.53, "r²SCAN": -0.45}, "against Si₀.₅Ge₀.₅": {"under the valence edge": ["HSE06", "HISS", "TASK", "r²SCAN"]}, "in_HSE06": {"both_charges_can_be_the_lowest": true, "mass_weighted_distortion_angstrom_root_u": 8.5, "from the edges of Si₀.₅Ge₀.₅, eV": {"over_valence": -0.37, "under_conduction": 1.11}, "from the edges of amorphous SiO₂, eV": {"over_valence": 3.6, "under_conduction": 3.87}, "at the fixed atoms of charge +1": {"vertical_level_eV": -0.15, "relaxation_energy_eV": 0.22}, "eV in a cell of twice the area": -0.47}}, {"charges": "0/−1", "eV": {"HISS": 0.4, "TASK": 0.09, "r²SCAN": -0.03}, "against Si₀.₅Ge₀.₅": {"in the gap": ["HSE06", "HISS", "TASK"], "under the valence edge": ["r²SCAN"]}, "in_HSE06": {"both_charges_can_be_the_lowest": true, "from the edges of Si₀.₅Ge₀.₅, eV": {"under_conduction": 0.55}, "from the edges of amorphous SiO₂, eV": {"over_valence": 4.16, "under_conduction": 3.31}, "at the fixed atoms of charge 0": {"vertical_level_eV": 0.34, "relaxation_energy_eV": 0.15}, "at the fixed atoms of charge −1": {"vertical_level_eV": 0.04, "relaxation_energy_eV": 0.15}}}, {"charges": "−1/−2", "eV": {"HSE06": 0.5, "HISS": 0.79, "TASK": 0.43, "r²SCAN": 0.32}, "against Si₀.₅Ge₀.₅": {"in the gap": ["HSE06", "HISS", "TASK", "r²SCAN"]}, "in_HSE06": {"both_charges_can_be_the_lowest": true, "from the edges of Si₀.₅Ge₀.₅, eV": {"over_valence": 0.5, "under_conduction": 0.24}, "from the edges of amorphous SiO₂, eV": {"over_valence": 4.47}, "at the fixed atoms of charge −1": {"vertical_level_eV": 0.7, "relaxation_energy_eV": 0.2}, "at the fixed atoms of charge −2": {"vertical_level_eV": 0.31, "relaxation_energy_eV": 0.18}, "eV in a cell of twice the area": 0.52}}, {"charges": "−2/−3", "eV": {"HSE06": 0.97, "HISS": 1.23, "TASK": 0.97, "r²SCAN": 0.74}, "against Si₀.₅Ge₀.₅": {"over the conduction edge": ["HSE06", "HISS", "TASK", "r²SCAN"]}, "in_HSE06": {"both_charges_can_be_the_lowest": true, "from the edges of Si₀.₅Ge₀.₅, eV": {"over_valence": 0.97, "under_conduction": -0.23}, "from the edges of amorphous SiO₂, eV": {"over_valence": 4.94, "under_conduction": 2.53}, "at the fixed atoms of charge −2": {"vertical_level_eV": 1.1, "relaxation_energy_eV": 0.13}, "at the fixed atoms of charge −3": {"vertical_level_eV": 0.86, "relaxation_energy_eV": 0.11}, "eV in a cell of twice the area": 1.04}}, {"charges": "−3/−4", "eV": {"HSE06": 1.22, "HISS": 1.55, "TASK": 1.22}, "against Si₀.₅Ge₀.₅": {"over the conduction edge": ["HSE06", "HISS", "TASK", "r²SCAN"]}, "in_HSE06": {"both_charges_can_be_the_lowest": true, "note": "The two charges differ in their bonds, so the distortion and any relaxation energy include that rebonding, which may have a barrier.", "from the edges of Si₀.₅Ge₀.₅, eV": {"over_valence": 1.22, "under_conduction": -0.48}, "from the edges of amorphous SiO₂, eV": {"over_valence": 5.19, "under_conduction": 2.28}, "at the fixed atoms of charge −4": {"vertical_level_eV": 1.15, "relaxation_energy_eV": 0.07}, "eV in a cell of twice the area": 1.2}}], "U = E(q+1) + E(q−1) − 2E(q), in eV, by q": {"0": {"HSE06": 0.55, "HISS": 0.54, "TASK": 0.62, "r²SCAN": 0.42}, "−1": {"HSE06": 0.31, "HISS": 0.39, "TASK": 0.34, "r²SCAN": 0.35}, "−2": {"HSE06": 0.48, "HISS": 0.43, "TASK": 0.54, "r²SCAN": 0.42}, "−3": {"HSE06": 0.25, "HISS": 0.33, "TASK": 0.26}}, "charge_states": [{"charge": "+1", "formation_energy_eV": {"HSE06": 3.81, "HISS": 4.25, "r²SCAN": 3.73}, "in_HSE06": {"net_spin_moment_mu_B": 1, "atoms": [{"atom": "Si64", "bonds_angstrom": {"Si72": 2.342, "Si55": 2.373, "Ge56": 2.48}, "bond_angles_degrees": [101.4, 101.9, 107.4], "iao_charge": 0.04, "iao_charge_in_the_clean_stack": 0.05}, {"atom": "Si80", "bonds_angstrom": {"Si85": 2.311, "Si70": 2.331, "Ge88": 2.37}, "bond_angles_degrees": [107.7, 116.8, 117.0], "iao_charge": 0.13, "iao_charge_in_the_clean_stack": 0.05}, {"atom": "Ge79", "bonds_angstrom": {"Si87": 2.436, "Si68": 2.443, "Ge84": 2.528}, "bond_angles_degrees": [93.0, 97.3, 105.3], "iao_charge": -0.06, "iao_charge_in_the_clean_stack": -0.04}, {"atom": "Ge63", "bonds_angstrom": {"Si66": 2.389, "Si53": 2.394, "Ge52": 2.45}, "bond_angles_degrees": [105.0, 105.8, 107.8], "iao_charge": -0.11, "iao_charge_in_the_clean_stack": -0.05}], "distances_across_the_defect_angstrom": {"Si64–Ge79": 2.91, "Ge79–Ge63": 3.46, "Si64–Ge63": 3.5, "Si80–Ge79": 3.81, "Si80–Ge63": 3.94, "Si64–Si80": 3.94}, "largest_move_of_a_host_atom_angstrom": {"within 5 Å": 0.57, "beyond": 0.22}, "hirshfeld_spins": {"Ge63": 0.37, "Si64": 0.07}, "hyperfine_couplings_MHz": [{"atom": "Ge63", "isotope": "Ge-73", "isotropic": -155.4, "principal_values": [-193.8, -136.8, -135.8]}, {"atom": "Si64", "isotope": "Si-29", "isotropic": -99.1, "principal_values": [-112.8, -93.5, -90.8]}, {"atom": "Si58", "isotope": "Si-29", "isotropic": -42.8, "principal_values": [-51.6, -39.1, -37.7]}, {"atom": "Si66", "isotope": "Si-29", "isotropic": -20.3, "principal_values": [-29.3, -17.0, -14.8]}], "localised_orbitals": [{"eV": -0.76, "spin": "up", "filling": 1.0, "share_on_the_near_atoms": 0.47, "largest_shares": {"Si64": 0.04, "Ge79": 0.04, "Si53": 0.03}}, {"eV": -0.12, "spin": "down", "filling": 0.0, "share_on_the_near_atoms": 0.59, "largest_shares": {"Si80": 0.2, "Si64": 0.1, "Ge63": 0.05, "Ge73": 0.03}}, {"eV": -0.04, "spin": "up", "filling": 0.0, "share_on_the_near_atoms": 0.61, "largest_shares": {"Si80": 0.27, "Si64": 0.09}}, {"eV": 0.14, "spin": "down", "filling": 0.0, "share_on_the_near_atoms": 0.64, "largest_shares": {"Ge63": 0.27, "Si80": 0.09, "Ge52": 0.05, "Si53": 0.05}}], "included_correction_for_periodic_images_eV": 0.02, "near_atoms_angstrom": {"Ge79": [-1.04, 1.32, 0.92], "Si64": [0.97, 1.33, -1.18], "Ge63": [-1.32, -1.31, -1.31], "Si80": [1.43, -1.52, 1.51], "Ge84": [-2.53, 0.05, 2.53], "Ge56": [2.43, -0.03, -2.66], "Si72": [2.53, 2.65, -0.04], "Si87": [-0.05, 2.66, 2.69], "Si70": [2.65, -2.76, -0.04], "Si53": [-0.04, -2.7, -2.78], "Si55": [-0.12, 2.73, -2.76], "Si66": [-2.76, -2.73, -0.04], "Si68": [-2.78, 2.73, -0.06], "Ge88": [2.65, -0.01, 2.87], "Ge52": [-2.79, -0.01, -2.78], "Si85": [-0.01, -2.69, 2.88], "Si78": [1.25, 4.02, 1.31]}}, "change of HSE06's formation energy in a cell of twice the area, eV": 0.1, "higher_forms_without_the_electronic_search": {"r²SCAN": [{"eV_higher": 0.05, "net_spin_moment_mu_B": 1}]}}, {"charge": "0", "formation_energy_eV": {"HSE06": 3.44, "HISS": 4.11, "r²SCAN": 3.28}, "in_HSE06": {"net_spin_moment_mu_B": 0, "atoms": [{"atom": "Si64", "bonds_angstrom": {"Si55": 2.365, "Ge56": 2.401, "Si72": 2.477}, "bond_angles_degrees": [99.3, 99.9, 107.5], "iao_charge": 0.04, "iao_charge_in_the_clean_stack": 0.05}, {"atom": "Si80", "bonds_angstrom": {"Si85": 2.328, "Ge88": 2.385, "Si70": 2.44}, "bond_angles_degrees": [102.5, 106.4, 106.7], "iao_charge": -0.01, "iao_charge_in_the_clean_stack": 0.05}, {"atom": "Ge79", "bonds_angstrom": {"Si87": 2.388, "Ge84": 2.411, "Si68": 2.494}, "bond_angles_degrees": [100.7, 100.9, 103.3], "iao_charge": -0.1, "iao_charge_in_the_clean_stack": -0.04}, {"atom": "Ge63", "bonds_angstrom": {"Si53": 2.412, "Ge52": 2.454, "Si66": 2.591}, "bond_angles_degrees": [96.6, 98.9, 105.2], "iao_charge": -0.05, "iao_charge_in_the_clean_stack": -0.05}], "distances_across_the_defect_angstrom": {"Si64–Ge63": 2.79, "Si80–Ge79": 3.31, "Ge79–Ge63": 3.46, "Si64–Ge79": 3.47, "Si80–Ge63": 3.58, "Si64–Si80": 3.69}, "largest_move_of_a_host_atom_angstrom": {"within 5 Å": 0.56, "beyond": 0.13}, "localised_orbitals": [{"eV": -0.56, "spin": "both", "filling": 1.0, "share_on_the_near_atoms": 0.4, "largest_shares": {"Ge79": 0.06, "Si80": 0.06, "Ge63": 0.04, "Si64": 0.04}}, {"eV": 0.32, "spin": "both", "filling": 0.0, "share_on_the_near_atoms": 0.58, "largest_shares": {"Si64": 0.15, "Ge63": 0.14, "Si66": 0.08, "Si72": 0.06}}, {"eV": 0.51, "spin": "both", "filling": 0.0, "share_on_the_near_atoms": 0.65, "largest_shares": {"Si80": 0.2, "Ge79": 0.17, "Si68": 0.07, "Si70": 0.05}}], "included_correction_for_periodic_images_eV": 0.0, "near_atoms_angstrom": {"Ge63": [-1.01, -0.99, -1.43], "Si64": [0.92, 1.02, -1.49], "Ge79": [-1.16, 1.16, 1.28], "Si80": [1.14, -1.22, 1.43], "Si72": [2.38, 2.46, -0.1], "Si66": [-2.58, -2.53, -0.05], "Si70": [2.54, -2.64, 0.02], "Si68": [-2.71, 2.63, -0.01], "Ge56": [2.58, -0.07, -2.84], "Ge84": [-2.7, 0.04, 2.76], "Si87": [-0.1, 2.67, 2.79], "Si53": [0.02, -2.67, -2.82], "Ge88": [2.6, -0.04, 2.9], "Si55": [-0.1, 2.68, -2.83], "Si85": [0.01, -2.65, 2.88], "Ge52": [-2.76, 0.02, -2.82], "Si78": [1.18, 3.93, 1.28]}}, "change of HSE06's formation energy in a cell of twice the area, eV": 0.01, "higher_forms_without_the_electronic_search": {"r²SCAN": [{"eV_higher": 0.08, "net_spin_moment_mu_B": 0}]}}, {"charge": "−1", "formation_energy_eV": {"HSE06": 3.63, "HISS": 4.51, "r²SCAN": 3.25}, "in_HSE06": {"net_spin_moment_mu_B": 1, "atoms": [{"atom": "Si64", "bonds_angstrom": {"Si55": 2.357, "Si72": 2.404, "Ge56": 2.404}, "bond_angles_degrees": [100.7, 100.9, 105.3], "iao_charge": -0.05, "iao_charge_in_the_clean_stack": 0.05}, {"atom": "Si80", "bonds_angstrom": {"Si85": 2.334, "Ge88": 2.395, "Si70": 2.46}, "bond_angles_degrees": [102.0, 104.7, 104.9], "iao_charge": 0.01, "iao_charge_in_the_clean_stack": 0.05}, {"atom": "Ge79", "bonds_angstrom": {"Si87": 2.397, "Ge84": 2.425, "Si68": 2.516}, "bond_angles_degrees": [98.8, 100.1, 101.8], "iao_charge": -0.06, "iao_charge_in_the_clean_stack": -0.04}, {"atom": "Ge63", "bonds_angstrom": {"Si53": 2.424, "Ge52": 2.471, "Si66": 2.525}, "bond_angles_degrees": [95.9, 98.4, 100.4], "iao_charge": -0.16, "iao_charge_in_the_clean_stack": -0.05}], "distances_across_the_defect_angstrom": {"Si64–Ge63": 2.95, "Si80–Ge79": 3.17, "Ge79–Ge63": 3.33, "Si64–Ge79": 3.37, "Si80–Ge63": 3.43, "Si64–Si80": 3.63}, "largest_move_of_a_host_atom_angstrom": {"within 5 Å": 0.52, "beyond": 0.09}, "hirshfeld_spins": {"Si64": 0.22, "Ge63": 0.15, "Si66": 0.09, "Si72": 0.06}, "hyperfine_couplings_MHz": [{"atom": "Si64", "isotope": "Si-29", "isotropic": -436.2, "principal_values": [-479.5, -416.6, -412.7]}, {"atom": "Ge63", "isotope": "Ge-73", "isotropic": -217.4, "principal_values": [-227.7, -214.1, -210.4]}, {"atom": "Si66", "isotope": "Si-29", "isotropic": -142.5, "principal_values": [-159.2, -136.1, -132.2]}, {"atom": "Si72", "isotope": "Si-29", "isotropic": -89.8, "principal_values": [-99.5, -87.4, -82.5]}], "localised_orbitals": [{"eV": -0.27, "spin": "up", "filling": 1.0, "share_on_the_near_atoms": 0.44, "largest_shares": {"Ge79": 0.07, "Ge63": 0.06, "Si64": 0.05, "Si80": 0.05}}, {"eV": -0.18, "spin": "down", "filling": 1.0, "share_on_the_near_atoms": 0.52, "largest_shares": {"Ge63": 0.09, "Ge79": 0.07, "Si80": 0.07, "Si64": 0.06}}, {"eV": 0.06, "spin": "up", "filling": 1.0, "share_on_the_near_atoms": 0.59, "largest_shares": {"Si64": 0.16, "Ge63": 0.15, "Si66": 0.07, "Si72": 0.06}}, {"eV": 0.7, "spin": "down", "filling": 0.0, "share_on_the_near_atoms": 0.6, "largest_shares": {"Si64": 0.14, "Ge63": 0.12, "Si66": 0.07, "Si72": 0.05}}, {"eV": 0.8, "spin": "up", "filling": 0.0, "share_on_the_near_atoms": 0.64, "largest_shares": {"Ge79": 0.16, "Si68": 0.08, "Si70": 0.06}}, {"eV": 0.83, "spin": "down", "filling": 0.0, "share_on_the_near_atoms": 0.63, "largest_shares": {"Si80": 0.16, "Ge79": 0.15, "Si68": 0.06, "Si70": 0.05}}], "included_correction_for_periodic_images_eV": 0.03, "near_atoms_angstrom": {"Ge63": [-1.04, -1.04, -1.29], "Ge79": [-1.09, 1.12, 1.24], "Si64": [0.98, 1.1, -1.41], "Si80": [1.08, -1.18, 1.4], "Si72": [2.43, 2.52, -0.13], "Si70": [2.52, -2.62, 0.01], "Si66": [-2.63, -2.59, -0.09], "Si68": [-2.69, 2.6, -0.02], "Ge56": [2.57, -0.04, -2.81], "Ge84": [-2.68, 0.03, 2.72], "Si87": [-0.09, 2.67, 2.77], "Si53": [-0.04, -2.66, -2.79], "Ge88": [2.59, -0.04, 2.87], "Si85": [0.0, -2.65, 2.86], "Si55": [-0.05, 2.69, -2.82], "Ge52": [-2.74, -0.04, -2.78], "Si78": [1.2, 3.94, 1.27]}}, "change of HSE06's formation energy in a cell of twice the area, eV": 0.01}, {"charge": "−2", "formation_energy_eV": {"HSE06": 4.13, "HISS": 5.3, "r²SCAN": 3.57}, "in_HSE06": {"net_spin_moment_mu_B": 0, "atoms": [{"atom": "Si64", "bonds_angstrom": {"Si55": 2.36, "Si72": 2.388, "Ge56": 2.47}, "bond_angles_degrees": [97.2, 100.9, 101.5], "iao_charge": -0.04, "iao_charge_in_the_clean_stack": 0.05}, {"atom": "Si80", "bonds_angstrom": {"Si85": 2.32, "Si70": 2.419, "Ge88": 2.425}, "bond_angles_degrees": [98.9, 102.3, 105.2], "iao_charge": -0.07, "iao_charge_in_the_clean_stack": 0.05}, {"atom": "Ge79", "bonds_angstrom": {"Si87": 2.399, "Si68": 2.47, "Ge84": 2.498}, "bond_angles_degrees": [94.7, 95.0, 103.8], "iao_charge": -0.04, "iao_charge_in_the_clean_stack": -0.04}, {"atom": "Ge63", "bonds_angstrom": {"Si53": 2.414, "Si66": 2.48, "Ge52": 2.505}, "bond_angles_degrees": [94.6, 98.2, 98.8], "iao_charge": -0.2, "iao_charge_in_the_clean_stack": -0.05}], "distances_across_the_defect_angstrom": {"Si64–Ge79": 2.93, "Si64–Ge63": 2.99, "Si80–Ge63": 3.23, "Si80–Ge79": 3.25, "Ge79–Ge63": 3.29, "Si64–Si80": 3.56}, "largest_move_of_a_host_atom_angstrom": {"within 5 Å": 0.55, "beyond": 0.16}, "localised_orbitals": [{"eV": 0.22, "spin": "both", "filling": 1.0, "share_on_the_near_atoms": 0.58, "largest_shares": {"Ge63": 0.16, "Ge79": 0.07, "Si53": 0.06, "Si80": 0.05}}, {"eV": 0.34, "spin": "both", "filling": 1.0, "share_on_the_near_atoms": 0.55, "largest_shares": {"Si64": 0.12, "Si80": 0.11, "Ge63": 0.04, "Ge84": 0.04}}, {"eV": 1.09, "spin": "both", "filling": 0.0, "share_on_the_near_atoms": 0.59, "largest_shares": {"Ge79": 0.12, "Si80": 0.11, "Si64": 0.07, "Si68": 0.05}}], "included_correction_for_periodic_images_eV": 0.11, "near_atoms_angstrom": {"Ge79": [-0.97, 1.28, 1.05], "Si64": [0.85, 1.2, -1.24], "Ge63": [-1.02, -1.13, -1.19], "Si80": [1.02, -1.27, 1.31], "Si72": [2.45, 2.57, -0.11], "Ge84": [-2.56, 0.09, 2.57], "Ge56": [2.45, -0.01, -2.68], "Si70": [2.54, -2.67, 0.04], "Si66": [-2.65, -2.64, -0.1], "Ge88": [2.54, -0.09, 2.79], "Si68": [-2.72, 2.67, -0.03], "Ge52": [-2.71, -0.07, -2.71], "Si53": [-0.07, -2.69, -2.77], "Si87": [-0.09, 2.71, 2.76], "Si55": [-0.07, 2.73, -2.79], "Si85": [0.04, -2.69, 2.86], "Si78": [1.23, 3.99, 1.29]}}, "change of HSE06's formation energy in a cell of twice the area, eV": 0.04}, {"charge": "−3", "formation_energy_eV": {"HSE06": 5.1, "HISS": 6.52, "r²SCAN": 4.31}, "in_HSE06": {"net_spin_moment_mu_B": 1, "atoms": [{"atom": "Si64", "bonds_angstrom": {"Si55": 2.366, "Si72": 2.367, "Ge56": 2.429}, "bond_angles_degrees": [98.8, 99.0, 101.1], "iao_charge": -0.12, "iao_charge_in_the_clean_stack": 0.05}, {"atom": "Si80", "bonds_angstrom": {"Si85": 2.336, "Si70": 2.398, "Ge88": 2.417}, "bond_angles_degrees": [98.1, 104.3, 105.3], "iao_charge": -0.07, "iao_charge_in_the_clean_stack": 0.05}, {"atom": "Ge79", "bonds_angstrom": {"Si87": 2.41, "Si68": 2.453, "Ge84": 2.459}, "bond_angles_degrees": [94.3, 96.2, 101.2], "iao_charge": -0.13, "iao_charge_in_the_clean_stack": -0.04}, {"atom": "Ge63", "bonds_angstrom": {"Si53": 2.448, "Si66": 2.495, "Ge52": 2.519}, "bond_angles_degrees": [93.0, 95.6, 96.7], "iao_charge_in_the_clean_stack": -0.05}], "distances_across_the_defect_angstrom": {"Si64–Ge63": 2.93, "Si64–Ge79": 3.1, "Ge79–Ge63": 3.15, "Si80–Ge63": 3.17, "Si80–Ge79": 3.29, "Si64–Si80": 3.48}, "largest_move_of_a_host_atom_angstrom": {"within 5 Å": 0.59, "beyond": 0.09}, "hirshfeld_spins": {"Si80": 0.22, "Ge79": 0.15, "Si68": 0.07, "Si70": 0.06}, "hyperfine_couplings_MHz": [{"atom": "Si80", "isotope": "Si-29", "isotropic": -354.1, "principal_values": [-406.3, -329.5, -326.4]}, {"atom": "Ge79", "isotope": "Ge-73", "isotropic": -167.3, "principal_values": [-179.6, -161.9, -160.3]}, {"atom": "Si68", "isotope": "Si-29", "isotropic": -39.8, "principal_values": [-61.4, -29.5, -28.5]}, {"atom": "Si64", "isotope": "Si-29", "isotropic": -48.6, "principal_values": [-52.7, -47.7, -45.5]}], "localised_orbitals": [{"eV": 0.6, "spin": "down", "filling": 1.0, "share_on_the_near_atoms": 0.6, "largest_shares": {"Ge63": 0.12, "Ge79": 0.1, "Si80": 0.07, "Si53": 0.06}}, {"eV": 0.64, "spin": "up", "filling": 1.0, "share_on_the_near_atoms": 0.57, "largest_shares": {"Si64": 0.12, "Ge63": 0.09, "Si66": 0.06, "Si80": 0.05}}, {"eV": 0.72, "spin": "down", "filling": 1.0, "share_on_the_near_atoms": 0.59, "largest_shares": {"Si64": 0.18, "Ge63": 0.07, "Si66": 0.07, "Si80": 0.04}}, {"eV": 0.89, "spin": "up", "filling": 1.0, "share_on_the_near_atoms": 0.6, "largest_shares": {"Ge79": 0.12, "Si80": 0.11, "Si64": 0.07, "Si68": 0.05}}, {"eV": 1.47, "spin": "down", "filling": 0.0, "share_on_the_near_atoms": 0.45, "largest_shares": {"Si80": 0.12, "Ge79": 0.09, "Si68": 0.05, "Si70": 0.04}}], "included_correction_for_periodic_images_eV": 0.25, "near_atoms_angstrom": {"Ge63": [-1.0, -1.07, -1.11], "Ge79": [-1.09, 1.2, 1.06], "Si64": [0.94, 1.12, -1.27], "Si80": [1.09, -1.26, 1.26], "Si72": [2.44, 2.55, -0.14], "Si70": [2.57, -2.69, 0.02], "Ge84": [-2.65, 0.11, 2.62], "Ge56": [2.53, 0.0, -2.74], "Si66": [-2.66, -2.63, -0.1], "Ge88": [2.54, -0.09, 2.79], "Si53": [-0.07, -2.65, -2.73], "Ge52": [-2.69, -0.08, -2.69], "Si87": [-0.16, 2.67, 2.74], "Si68": [-2.75, 2.67, 0.01], "Si55": [-0.02, 2.69, -2.76], "Si85": [0.04, -2.66, 2.81], "Si78": [1.2, 3.94, 1.28]}}, "change of HSE06's formation energy in a cell of twice the area, eV": 0.1}, {"charge": "−4", "formation_energy_eV": {"HSE06": 6.31, "HISS": 8.08, "r²SCAN": 5.24}, "in_HSE06": {"net_spin_moment_mu_B": 0, "atoms": [{"atom": "Si64", "bonds_angstrom": {"Si72": 2.337, "Si55": 2.358, "Ge56": 2.387, "Ge63": 2.513}, "bond_angles_degrees": [104.2, 105.2, 106.6, 107.4, 109.0, 123.6], "iao_charge": -0.03, "iao_charge_in_the_clean_stack": 0.05}, {"atom": "Si80", "bonds_angstrom": {"Si85": 2.341, "Si70": 2.349, "Ge88": 2.409, "Ge63": 2.519}, "bond_angles_degrees": [100.1, 104.0, 107.4, 108.4, 108.8, 127.2], "iao_charge": -0.03, "iao_charge_in_the_clean_stack": 0.05}, {"atom": "Ge79", "bonds_angstrom": {"Si68": 2.372, "Si87": 2.388, "Ge84": 2.409, "Ge63": 2.565}, "bond_angles_degrees": [99.9, 103.5, 103.9, 107.2, 109.9, 129.2], "iao_charge": -0.13, "iao_charge_in_the_clean_stack": -0.04}, {"atom": "Ge63", "bonds_angstrom": {"Si64": 2.513, "Si80": 2.519, "Ge79": 2.565}, "bond_angles_degrees": [88.9, 93.4, 94.9], "iao_charge": -0.13, "iao_charge_in_the_clean_stack": -0.05}, {"atom": "Ge52", "bonds_angstrom": {"Si60": 2.439, "Si44": 2.444, "Ge47": 2.488}, "bond_angles_degrees": [95.8, 97.4, 100.8], "iao_charge_in_the_clean_stack": -0.04}, {"atom": "Si53", "bonds_angstrom": {"Si62": 2.364, "Si48": 2.368, "Ge45": 2.432}, "bond_angles_degrees": [96.0, 101.4, 103.2], "iao_charge": -0.13, "iao_charge_in_the_clean_stack": 0.05}, {"atom": "Si66", "bonds_angstrom": {"Si76": 2.371, "Si58": 2.404, "Ge77": 2.431}, "bond_angles_degrees": [94.5, 98.9, 100.5], "iao_charge": -0.12, "iao_charge_in_the_clean_stack": 0.04}], "distances_across_the_defect_angstrom": {"Si64–Ge63": 2.51, "Si80–Ge63": 2.52, "Ge79–Ge63": 2.56, "Si64–Ge79": 3.56, "Si80–Ge79": 3.7, "Si64–Si80": 3.71}, "new_bonds_angstrom": {"Ge63–Si64": 2.51, "Ge63–Ge79": 2.56, "Ge63–Si80": 2.52}, "broken_bonds_angstrom": {"Ge52–Ge63": 2.99, "Si53–Ge63": 2.89, "Ge63–Si66": 2.86}, "largest_move_of_a_host_atom_angstrom": {"within 5 Å": 1.64}, "localised_orbitals": [{"eV": 0.86, "spin": "both", "filling": 1.0, "share_on_the_near_atoms": 0.46, "largest_shares": {"Si66": 0.16, "Ge52": 0.08, "Si53": 0.06, "Si64": 0.04}}, {"eV": 0.89, "spin": "both", "filling": 1.0, "share_on_the_near_atoms": 0.55, "largest_shares": {"Ge63": 0.14, "Si66": 0.07, "Si80": 0.07, "Ge52": 0.06}}, {"eV": 1.22, "spin": "both", "filling": 1.0, "share_on_the_near_atoms": 0.46, "largest_shares": {"Si53": 0.17, "Ge52": 0.1, "Ge79": 0.06, "Si60": 0.05}}], "included_correction_for_periodic_images_eV": 0.34, "near_atoms_angstrom": {"Ge63": [-0.43, -0.5, -0.45], "Ge79": [-1.33, 1.3, 1.14], "Si64": [1.15, 1.21, -1.41], "Si80": [1.22, -1.37, 1.25], "Si66": [-2.5, -2.46, -0.27], "Si53": [-0.16, -2.48, -2.53], "Ge52": [-2.58, -0.25, -2.5], "Si72": [2.51, 2.59, -0.11], "Ge88": [2.57, -0.08, 2.78], "Si87": [-0.15, 2.67, 2.71], "Ge84": [-2.74, 0.07, 2.65], "Si70": [2.64, -2.76, 0.0], "Ge56": [2.6, -0.06, -2.82], "Si85": [0.02, -2.69, 2.77], "Si55": [-0.07, 2.68, -2.8], "Si68": [-2.84, 2.72, -0.02], "Si78": [1.19, 3.96, 1.26], "Ge77": [-1.51, -3.94, 1.38], "Si76": [-4.01, -1.46, 1.26], "Si62": [1.26, -4.02, -1.45], "Si60": [-4.11, 1.34, -1.47], "Si48": [1.24, -1.49, -4.16], "Ge47": [-1.52, 1.31, -4.12], "Si58": [-4.02, -3.96, -1.36], "Ge45": [-1.35, -3.94, -4.08], "Si44": [-4.06, -1.32, -4.13]}}, "change of HSE06's formation energy in a cell of twice the area, eV": 0.09, "higher_forms_without_the_electronic_search": {"HSE06": [{"eV_higher": 0.06, "net_spin_moment_mu_B": 0}], "r²SCAN": [{"eV_higher": 0.04, "net_spin_moment_mu_B": 0}]}}], "HSE06's levels beyond that range, without the electronic search, eV": {"+2/+1": -0.56}, "charges_tried_and_not_held": {"r²SCAN": {"+2": "a hole lay in the stack's own filled states, wholly or in part"}}, "agreement_of_the_functionals": {"formation_energies_of_one_sign": "6 of 6"}, "run_times": ["r²SCAN relaxation in our DFT code, 52 runs (207 to 208 atoms): 57 to 899 s each on 16 vCPUs (AMD EPYC, AMD EPYC 9755, Intel Xeon, Intel Xeon 6975P-C).", "search of the defect's forms with the learned potential PET-MAD, 2 runs (207 atoms): 286 to 446 s each on 16 vCPUs (AMD EPYC).", "r²SCAN single point with a search for lower states in our DFT code, 7 runs (207 to 208 atoms): 113 to 427 s each on 16 vCPUs (AMD EPYC, Intel Xeon 6975P-C).", "r²SCAN rough single points on the proposed forms in our DFT code, 6 runs (207 atoms): 77 to 146 s each on 16 vCPUs (AMD EPYC, AMD EPYC 9R45, Intel Xeon, Intel Xeon 6975P-C, Intel Xeon Platinum 8488C).", "relaxations with a learned potential, and not DFT, 12 runs (207 atoms): 5 to 10 s each on one shared H100.", "HSE06 relaxation in our DFT code, 10 runs (207 to 208 atoms): 226 to 1,768 s each on 16 vCPUs (AMD EPYC, AMD EPYC 9755, Intel Xeon, Intel Xeon 6975P-C, Intel Xeon Platinum 8259CL).", "HSE06 single point with a search for lower states in our DFT code (208 atoms): 31 s on one H200.", "HSE06 single point with a search for lower states in our DFT code, 14 runs (207 atoms): 35 to 58 s each on one H100.", "HISS single point with a search for lower states in our DFT code, 7 runs (207 to 208 atoms): 49 to 93 s each on one H100.", "TASK single point with a search for lower states in our DFT code, 6 runs (207 atoms): 11 to 16 s each on one H100.", "TASK single point with a search for lower states in our DFT code (208 atoms): 99 s on 16 vCPUs (AMD EPYC).", "HSE06 relaxation in our DFT code (416 atoms): 37 s on one H200.", "HSE06 relaxation in our DFT code, 6 runs (415 atoms): 35 to 97 s each on one H100."]}